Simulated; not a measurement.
{"formula": "LaNb6Sn6", "space_group": "P6/mmm", "property": "Mössbauer parameters", "of": {"nucleus": "119Sn"}, "method": {"name": "r²SCAN", "program": "dft", "known_error": "In our tests its isomer shifts missed 27 measured ones by 0.12 mm/s on average, and its splittings were typically a quarter off, and too large for tin(II)."}, "notes": ["The parameters are for atoms at rest. Velocities are for the γ ray of 23.87 keV. The splitting has the sign of eQVzz, for the excited level's tabulated quadrupole moment Q of −132 mb (Stone, IAEA, INDC(NDS)-0833, 2021). A site's number counts its element's sites in the structure's order.", "The isomer shift is against CaSnO₃ or SnO₂, from the density at the nucleus by a straight line that is fitted to the measured shifts of 27 sites. How well it ranks similar crystals hasn't been tested.", "Spin–orbit coupling is left out, which can move the gradients at and beside Sn. In our tests it moved some heavy elements' by next to nothing, and Bi's in Bi₂Se₃ by over half."], "values": {"sites": {"Sn1": {"isomer_shift_mm_per_s": 1.74, "quadrupole_splitting_mm_per_s": 1.47, "Vzz_1e21_V_per_m2": -17.8, "asymmetry": 0, "Vzz_axis": "along c"}, "Sn2": {"isomer_shift_mm_per_s": 1.92, "quadrupole_splitting_mm_per_s": 2.16, "Vzz_1e21_V_per_m2": -26.1, "asymmetry": 0, "Vzz_axis": "along c"}, "Sn3": {"isomer_shift_mm_per_s": 1.77, "quadrupole_splitting_mm_per_s": -1.14, "Vzz_1e21_V_per_m2": 13.8, "asymmetry": 0, "Vzz_axis": "along c (along its bonds to La and Sn)"}}, "mean_isomer_shift_mm_per_s": 1.81}, "structure": {"cell": {"a": 5.822, "c": 9.64}, "sites": [["La", "1a", 0, 0, 0], ["Nb", "6i", 0.5, 0, 0.251], ["Sn", "2c", "1/3", "2/3", 0], ["Sn", "2d", "1/3", "2/3", 0.5], ["Sn", "2e", 0, 0, 0.3338]], "relaxed_in": "r²SCAN", "starting_structure": "a guess, made by putting other elements into another crystal's structure, and relaxing or resizing it with learned potentials"}, "ground_state": {"method": "r²SCAN", "program": "dft", "energy_above_hull_meV_per_atom": 0, "magnetic_order": "none"}, "notes_on_the_results": {"notes": ["By Löwdin's projections, Sn1's valence shell holds 1.28 s and 2.89 p electrons, of which the p orbital along the axis of Vzz holds 1.09 electrons, and the two across it 0.90 each on average; Sn2's valence shell holds 1.35 s and 2.70 p electrons, of which the p orbital along the axis of Vzz holds 1.08 electrons, and the two across it 0.81 each on average; Sn3's valence shell holds 1.35 s and 2.84 p electrons, of which the p orbital along the axis of Vzz holds 0.84 electrons, and the two across it 1.00 each on average. These counts move charge from anions to cations, so they compare only between sites with like neighbours, and to about 0.03 electron. In our tests such counts followed large changes of a gradient, but not always those of about 10%. In a few test crystals an s electron was worth about +3.6 mm/s of shift, and a p electron −0.4."]}, "run_times": {"this_property": ["r²SCAN single point with electric field gradients (13 atoms, 847 k-points): 11 s on 16 vCPUs (AMD EPYC).", "r²SCAN single point with electric field gradients (13 atoms, 405 k-points): 17 s on 4 vCPUs (AMD EPYC).", "r²SCAN single point (13 atoms, 405 k-points): 27 s on 4 vCPUs (AMD EPYC).", "Together these used 5.9 vCPU-minutes."]}}